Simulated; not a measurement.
{"formula": "Co3RuIr12", "space_group": "P4/mmm", "property": "relaxed structure and formation energy", "method": {"name": "r²SCAN", "program": "our DFT code", "known_error": "On magnetic metals in our tests, it missed measured formation enthalpies by 0.08 eV per atom and volumes by 2% on average. Its competing phases and elements may have used any of our builds. Put on one zero, their energies agreed within 0.13 meV per atom in nine of ten, but about one magnetic run in fifty ended in another state."}, "notes": ["A learned potential took the relaxation's first steps, and DFT finished it. No distortion of lower symmetry was looked for, except any that an order of spins or orbitals brings, so the crystal may be unstable against one.", "The values with spin–orbit coupling rest on a further run, with no atom moved and the spins started along c. All the others leave it out. In our tests on six compounds, our DFT code and VASP differed by 0.01 eV per atom on average in the coupling's effect on the formation energy.", "The hull is built from a list of measured and predicted phases of these elements, in the same method. Most of those were relaxed by a learned potential and then loosely by DFT, which in a few left the potential's cell as it was.", "In our tests the cohesive energies of 22 transition metals missed by 0.4 eV per atom on average, and a compound carries its elements' errors in proportion.", "The states at the Fermi level are averaged over about 0.1 eV.", "A label such as Co1 counts that element's sites, in the structure's order.", "The formation energy is relative to ferromagnetic fcc Co (lower in r²SCAN than its usual form), hcp Ru and fcc Ir.", "Our list of phases has no other structure of this formula, so none was compared.", "r²SCAN puts the magnetic metals Cr, Fe and Co too low in energy beside many of their compounds, so one that has been made can seem unstable, most of all where that element is among its competing phases. In our tests, the formation energies of CoSb, Co₂P, Zr₂Co, HfCo₂, FeGe, FeSi and Cr₃Si lay about 0.1 to 0.2 eV per atom above measured ones, but those of Pt's alloys with Cr or Fe (CrPt₃, FePt, FePt₃ and Fe₃Pt) lay about as far below.", "r²SCAN can give a metal moments that are too large, or that the real one lacks, and can choose the wrong order."], "values": {"formation_energy_eV_per_atom": 0.013, "energy_above_hull_meV_per_atom": 30, "cohesive_energy_eV_per_atom": 6.61, "band_gap_eV": 0.0, "states_at_fermi_level_per_eV_per_atom": 0.81, "unenhanced_sommerfeld_coefficient_mJ_per_K2_per_mol_of_atoms": 1.9, "density_g_per_cm3": 19.63, "volume_Å3_per_atom": 13.67, "magnetic_order": "antiferromagnetic", "kind_of_order_is_decided_in_this_method": true, "net_moment_μB_per_formula_unit": 0.0, "formation_energy_with_spin_orbit_eV_per_atom": 0.002, "band_gap_with_spin_orbit_eV": 0.0, "states_at_fermi_level_with_spin_orbit_per_eV_per_atom": 0.82, "dimensions_of_bonding": 3, "is_polar": false, "nearest_neighbours_Å": {"Co–Ir": 2.64, "Ir–Ir": 2.68, "Ru–Ir": 2.68}, "neighbours": {"Co1 and Co2": "12 Ir at 2.64 to 2.72 Å [cuboctahedron]", "Ru": "12 Ir (4 at 2.68 and 8 at 2.69 Å) [cuboctahedron]", "Ir1, Ir3 and Ir4": "8 Ir at 2.68 Å and 4 Co at 2.64 to 2.68 Å [cuboctahedron]", "Ir2": "4 Ru at 2.68 Å and 8 Ir at 2.69 Å [cuboctahedron]", "Ir5": "8 Ir (6 at 2.68 and 2 at 2.69 Å), 2 Ru at 2.69 Å and 2 Co at 2.72 Å [cuboctahedron]"}, "shortest_distances_of_other_pairs_Å": {"Co–Co": 3.73, "Ru–Ru": 3.79, "Co–Ru": 3.86}, "lowest_mixture_of_other_formulas": [{"formula": "RuIr8", "space_group": "I4/mmm", "share_of_atoms": 0.562, "formation_energy_eV_per_atom": -0.03, "structure_is_from": "Alexandria"}, {"formula": "Ir", "share_of_atoms": 0.25}, {"formula": "Co", "share_of_atoms": 0.188}], "energy_above_that_mixture_meV_per_atom": 30}, "structure": {"cell": {"a": 3.794, "c": 15.19}, "sites": [["Co", "1a", 0, 0, 0], ["Co", "2g", 0, 0, 0.2457], ["Ru", "1b", 0, 0, 0.5], ["Ir", "1c", 0.5, 0.5, 0], ["Ir", "1d", 0.5, 0.5, 0.5], ["Ir", "2h", 0.5, 0.5, 0.2494], ["Ir", "4i", 0, 0.5, 0.1245], ["Ir", "4i", 0, 0.5, 0.3744]], "relaxed_in": "r²SCAN", "before_relaxation": {"source": "a calculated one from the Alexandria database", "space_group": "P4/mmm", "cell": {"a": 3.812, "c": 15.272}, "sites": [["Co", "1a", 0, 0, 0], ["Co", "2g", 0, 0, 0.2454], ["Ru", "1b", 0, 0, 0.5], ["Ir", "1c", 0.5, 0.5, 0], ["Ir", "1d", 0.5, 0.5, 0.5], ["Ir", "2h", 0.5, 0.5, 0.249], ["Ir", "4i", 0, 0.5, 0.1241], ["Ir", "4i", 0, 0.5, 0.3736]]}}, "run_times": {"relaxation_and_ground_state": ["The learned potential PET-OMat, first guess at the structure, which DFT may not use (16 atoms): 8 s on 4 vCPUs (AMD EPYC).", "Our DFT code, r²SCAN single point (16 atoms, 36 k-points, spin-polarised): 55 s on 4 vCPUs (Intel Xeon).", "Our DFT code, r²SCAN relaxation, 6 runs (spin-polarised): from 27 s (16 atoms, 196 k-points, 5 steps) to 10 min (32 atoms, 800 k-points, 4 steps) on 16 vCPUs, summing to 16 min.", "Our DFT code, r²SCAN single point, 3 runs (16 atoms, light settings): from 18 s (243 k-points) to 37 s (196 k-points, spin-polarised) on 4 vCPUs (Intel Xeon), summing to 89 s.", "Our DFT code, r²SCAN single point, 19 runs (spin-polarised): from 9 s (16 atoms, 243 k-points, light settings) to 9.5 min (32 atoms, 800 k-points) on 16 vCPUs, summing to 25 min.", "Our DFT code, r²SCAN single point with band energies (32 atoms, 800 k-points, bands at 112 k-points, spin-polarised): 4.9 min on 16 vCPUs (Intel Xeon).", "Our DFT code, r²SCAN single point with density of states (32 atoms, 40 k-points, 320-point k-mesh for the density of states, spin-polarised): 71 s on 16 vCPUs (Intel Xeon).", "Our DFT code, r²SCAN+SOC single point with density of states (32 atoms, 40 k-points, 320-point k-mesh for the density of states): 5.2 min on 16 vCPUs (Intel Xeon).", "Together these used 14 vCPU-hours."]}}